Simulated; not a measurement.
{"formula": "V4FeGe3", "space_group": "I4/mcm", "property": "Bader charges", "method": {"name": "r²SCAN, with Bader's analysis of the density", "program": "our DFT code", "known_error": "In our tests on over 100 crystals, our DFT code's and VASP's mean charges of an element differed by 0.01 e in the median, and by about 0.3 e at most, in perchlorates, where our DFT code's match a calculation with all the electrons."}, "notes": ["A Bader charge is not an oxidation state: in a salt it's usually smaller, and in an alloy it also counts how the atoms share the space.", "Our own script averages the atoms' charges, and gives any maximum of the density on a bond between two like atoms of a non-metal or metalloid to those atoms.", "Electrons between the atoms, as in an electride, count as an atom's unless the density has a maximum there.", "The remaining notes are on the crystal's structure and ground state.", "r²SCAN can give a metal moments that are too large, or that the real one lacks, and can choose the wrong order."], "caution": "The crystal's structure or ground state is in some doubt; see the notes after the results.", "values": {"mean_charges_e": {"V": 0.82, "Fe": 0.12, "Ge": -1.14}, "mean_basin_volumes_Å3": {"V": 11.2, "Fe": 12.1, "Ge": 17.9}}, "structure": {"cell": {"a": 9.606, "c": 4.802}, "sites": [["V", "16k", 0.0794, 0.2252, 0], ["Fe", "4b", 0, 0.5, 0.25], ["Ge", "4a", 0, 0, 0.25], ["Ge", "8h", 0.1615, 0.6615, 0]], "relaxed_in": "r²SCAN", "starting_structure": "a calculated one from the Alexandria database"}, "ground_state": {"method": "r²SCAN", "program": "our DFT code", "energy_above_hull_meV_per_atom": 0, "magnetic_order": "ferrimagnetic"}, "notes_on_the_results": {"notes": ["The remaining notes are on the crystal's structure and ground state.", "In its magnetic order, a distortion shifts atoms by up to 0.02 Å, which is averaged out in the structure that is given."]}, "run_times": {"this_property": ["Our DFT code, r²SCAN single point with Bader charges (16 atoms, 375 k-points, spin-polarised): 70 s on 16 vCPUs (Intel Xeon)."]}}